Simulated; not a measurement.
{"formula": "Mg3Pd", "space_group": "P6_3/mmc", "property": "phonon-limited electrical resistivity", "method": {"name": "An attempt at harmonic phonons and their coupling to the electrons by linear response in r²SCAN, without spin–orbit coupling", "program": "dft", "known_error": "In our tests, several metals that have been made had an imaginary phonon in PBEsol, and of the 48 that didn't, three had one in r²SCAN."}, "notes": ["The remaining notes are on the crystal's structure and ground state.", "A real form can lie above another if it is made at high pressure or temperature. DFT can also misrank two forms, as r²SCAN puts rutile above anatase, and hcp Co above bcc."], "caution": "The crystal's structure or ground state is in some doubt; see the notes after the results.", "structure": {"cell": {"a": 4.636, "c": 8.33}, "sites": [["Mg", "2b", 0, 0, 0.25], ["Mg", "4f", "1/3", "2/3", 0.5759], ["Pd", "2c", "1/3", "2/3", 0.25]], "relaxed_in": "r²SCAN", "starting_structure": "a calculated one from the Materials Project"}, "values": {"resistivity_300K_microohm_cm": null}, "ground_state": {"method": "r²SCAN", "program": "dft", "energy_above_hull_meV_per_atom": 26, "magnetic_order": "none"}, "notes_on_the_results": {"notes": ["No value is given. In r²SCAN it has an imaginary harmonic phonon, of 10.8i meV at q = (0.33, 0.33, 0) in the reciprocal axes of the cell that is given. The crystal may distort, or be held by its atoms' own motion, or the functional may be wrong. In that phonon, Mg has 100% of the atoms' mean square displacement. That displacement is 55% in the plane of a and b and 45% along c. Of the mean square motion between Mg and its nearest neighbours (Pd and Mg), nearly all is across the bonds.", "The remaining notes are on the crystal's structure and ground state.", "Another structure of this formula, a measured one (COD 8102899) in space group P6_3cm, lies 23 meV per atom below the crystal."]}, "run_times": {"this_property": ["r²SCAN single point, 2 runs (8 atoms): 2 s (75 k-points) and 11 s (726 k-points) on 4 vCPUs.", "r²SCAN relaxation (8 atoms, 320 k-points, 4 steps): 6 s on 4 vCPUs (AMD EPYC 9R45).", "r²SCAN DFPT electron–phonon coupling with its ground state, Boltzmann resistivity and Eliashberg equations, stopped early after an imaginary phonon (8 atoms, 144 k-points, 18-point q-mesh): 52 s on 60 vCPUs (Intel Xeon).", "Together these used 53 vCPU-minutes."]}}